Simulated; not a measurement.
{"formula": "CoAl3", "space_group": "Pnma", "property": "orbital make-up of the electronic states", "method": {"name": "r²SCAN, with Löwdin's projections of the states", "program": "our DFT code", "known_error": "In our tests on 61 crystals, our DFT code and VASP agreed within 0.05 eV on a centre and 1 point on a share nine times in ten, but another choice of orbitals often changes a share by 10 to 60% of itself, and typically moves a centre by 0.1 eV, or by 0.3 for an early metal's d and 0.7 for a metal's p."}, "notes": ["Our DFT code projects the states on free atoms' orbitals, made orthogonal by Löwdin's method, and our own script averages over energy, so counts and shares are approximate.", "A shell's centre is the mean energy of the middle 80% of its filled states, over all its element's atoms, and its marks are the means around their 10% and 90% points. Its count includes its share of the bonds, so a formally empty shell has one too.", "Energies are from the Fermi level, and states are counted down to −12 eV, or −17 for Al 3p. A shell may have gaps between its marks, so its centre is a mean and needn't be a level. Weight in a distant band can pull a mark far out, and the centre too.", "Densities of states are of both spins, and are converged to about 5%, except beside narrow peaks and in dips. Those at the Fermi level are averaged over about 0.1 eV, so beside a steep edge they take in its tail.", "The rest of the states lies in shells that aren't named, such as most elements' outer s, or in no orbital, as between the atoms. Most metals' empty p shells aren't projected on, so their neighbours' counts and shares take in part of that weight.", "The remaining notes are on the crystal's structure and ground state.", "r²SCAN puts the magnetic metals Cr, Fe and Co too low in energy beside many of their compounds, so one that has been made can seem unstable, most of all where that element is among its competing phases."], "caution": "The crystal's structure or ground state is in some doubt; see the notes after the results.", "values": {"filled_shells": {"Co 3d": {"electrons_per_atom": 8.1, "centre_eV": -2.06, "lower_mark_eV": -3.7, "upper_mark_eV": -1.0}, "Al 3p": {"electrons_per_atom": 2.2, "centre_eV": -4.25, "lower_mark_eV": -8.5, "upper_mark_eV": -1.0}}, "states_at_the_fermi_level_per_eV_per_atom": 0.24, "mean_states_per_eV_per_atom_in_ranges_from_the_fermi_level": {"−1.5 to 0 eV": 0.5, "−0.3 to 0 eV": 0.27, "0 to 0.3 eV": 0.24, "0 to 1.5 eV": 0.31}, "shares_at_the_fermi_level_percent": {"Al 3p": 46, "Co 3d": 41, "the rest": 12}, "states_at_the_fermi_level_per_eV_per_atom_of_its_element": {"Co 3d": 0.39, "Al 3p": 0.15}}, "structure": {"cell": {"a": 6.827, "b": 7.348, "c": 4.475}, "sites": [["Co", "4c", 0.136, 0.25, 0.0609], ["Al", "4c", 0.4834, 0.25, 0.9269], ["Al", "8d", 0.1682, 0.5675, 0.9097]], "relaxed_in": "r²SCAN", "starting_structure": "a calculated one from the Alexandria database"}, "ground_state": {"method": "r²SCAN", "program": "our DFT code", "energy_above_hull_meV_per_atom": 16, "magnetic_order": "none"}, "notes_on_the_results": {"notes": ["Within 1.5 eV of the Fermi level the density of states, per eV and atom and averaged over about 0.1 eV, is highest (1.05) at the lower end of that range. Within 1.5 eV of the Fermi level it is lowest (0.21) at +0.05 eV.", "The remaining notes are on the crystal's structure and ground state.", "The crystal lies 16 meV per atom above another structure of this formula, one built by analogy with a form of IrAl₃, in space group P6_3/mmc."]}, "run_times": {"this_property": ["Our DFT code, r²SCAN single point with density of states (16 atoms, 200 k-points, 1,350-point k-mesh for the density of states): 19 s on 16 vCPUs (AMD EPYC)."]}}